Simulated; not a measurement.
{"formula": "Te", "space_group": "R-3", "property": "point defect", "of": {"defect": "Br on Te's site"}, "method": {"name": "HSE06 supercell at one k-point, with the atoms held where r²SCAN+rVV10 left them after a search in PBEsol, and corrected for its size", "program": "VASP 6.6.1, with our DFT code for the band gap and the permittivities, and pydefect 0.10.1 for the correction"}, "notes": ["Charges from +1 to −1 were calculated, in a supercell of 48 atoms whose images lie 12.2 Å apart. There, at one mean-value k-point, away from Γ, VASP relaxed eleven defect structures with PBEsol, and then, with r²SCAN+rVV10, the best at each charge that the defect held. A relaxation stops, often at its first step in the second functional, once it is predicted to gain under 4 meV more in the first or 8 meV in the second, and that gain is counted. One that runs out of steps may have up to 50 meV left. The size correction (after Kumagai and Oba) uses a static permittivity of 20 to 68 by axis.", "Only the nearest neighbours are listed, so longer bonds may be left out.", "The remaining notes are on the crystal's structure and ground state.", "Without spin–orbit coupling, a narrow gap in r²SCAN+rVV10 of a compound of Sb, Te, Hg or Tl can be too wide as well as too narrow."], "caution": "Some of these results are doubtful; see the notes after them.", "values": {"host_band_gap_eV": 0.89, "stable_charges": null, "transition_levels": [{"charges": "+1/-1", "above_valence_band_eV": null, "below_conduction_band_eV": null}]}, "structure": {"cell": {"a": 12.228, "c": 4.813}, "sites": [["Te", "18f", 0.0377, 0.2191, 0.1476]], "relaxed_in": "r²SCAN+rVV10", "starting_structure": "a calculated one from the Alexandria database"}, "ground_state": {"method": "r²SCAN+rVV10", "program": "our DFT code", "energy_above_hull_meV_per_atom": 27, "magnetic_order": "none"}, "notes_on_the_results": {"notes": ["VASP then ran HSE06 on two of the defect's structures and on the perfect cell, with the atoms held. Those are the states that were stable in r²SCAN or might become so, and the hybrid hasn't tested any other charge. The valence-band top is the perfect cell's highest level, moved by r²SCAN's step from its k-point to the true top, and the gap of 0.9 eV is HSE06's by our DFT code. These values leave out spin–orbit coupling, which narrows the ground state's gap by 0.02 eV.", "As the Fermi level rises through the gap, the defect's charge seems to go from +1 to −1. (+1/−1) isn't settled: at a charge of 0, not every starting structure settled in the search for a distortion that traps its hole. Whatever that state's energy, the charges +1 and −1 cross 0.43 eV above the valence-band top and 0.46 eV below the conduction-band bottom, so the acceptor level is at least that deep. The charge of +1 may not be stable at all, since the state at a charge of 0 may lie lower.", "Counting from the valence-band top, the study from r²SCAN+rVV10's energies, in the same gap, has (+1/−1) unsettled at 0.44 eV.", "At a charge of +1, it has 3 Te at 2.79 to 3.66 Å, where Te had 5 Te at 2.86 to 3.48 Å (of which 2 Te are now 3.52 to 3.57 Å away), and lies 0.4 Å off the site. At a charge of −1, it has 2 Te at 2.76 to 3.26 Å, where Te had 5 Te at 2.86 to 3.48 Å (of which 3 Te are now 3.55 to 3.98 Å away), and lies 0.6 Å off the site.", "Not every starting structure settled in the search for a distortion that traps a hole at a charge of −1, so a lower state at a charge of 0 may have been missed.", "The remaining notes are on the crystal's structure and ground state.", "The crystal lies 27 meV per atom above another structure of this formula, a measured one (COD 9008580) in space group P3_221, whose strongest bonds, judged by their lengths, form chains."], "on_the_method": {"known_error": "Twenty donors' levels were 0.13 eV from measured ones on average, but the eight deeper than 0.1 eV were 0.3 off and the worst 1.2."}}, "run_times": {"this_property": ["Our DFT code, r²SCAN single point, 2 runs (6 atoms): 6 s (54 k-points) and 9 s (200 k-points) on 4 vCPUs (AMD EPYC).", "Our DFT code, r²SCAN single point with band energies, 6 runs (6 atoms, 112 k-points): from 7 s (bands at 23 k-points) to 18 s (bands at 135 k-points) on 4 vCPUs (AMD EPYC), summing to 63 s.", "Our DFT code, HSE06 single point with band energies (6 atoms, 112 k-points, bands at 12 k-points): 2.9 min on 16 vCPUs (AMD EPYC).", "Our DFT code, r²SCAN single point with band energies (6 atoms, 112 k-points, bands at 4 k-points): 7 s on 4 vCPUs (AMD EPYC).", "Our DFT code, r²SCAN DFPT Γ-point phonons, permittivity and Born charges with their ground state (6 atoms, 200 k-points, 2,048-point k-mesh for the density and further k-points of its own for the field's response): 2.1 min on 16 vCPUs (AMD EPYC).", "pydefect, finite-size charge corrections, 12 runs: 2 to 3 s each on 4 vCPUs (Intel Xeon), summing to 26 s.", "Its runs, timed or not, include those on the perfect crystal, and the semilocal search for the defect's structures."]}}